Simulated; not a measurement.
{"formula": "LaAcNb2O8", "space_group": "I-4", "property": "band gap", "method": {"name": "HSE06, without phonons or spin–orbit coupling, but for the values that name the coupling", "program": "dft"}, "notes": ["HSE06's band edges were sought on its k-mesh, at points where the ground state's bands lie at or near their edges, and where its own levels pointed to a narrower gap. So a place that symmetry doesn't fix is usually taken from those bands, and is only rough.", "The change that spin–orbit coupling makes to the gap is from HSE06 made self-consistent with it.", "Coordinates of k are in the reciprocal axes of the conventional cell."], "values": {"band_gap_eV": 5.83, "gap_type": "indirect", "valence_top_at": "near k = (0.04, 0.6, 0)", "conduction_bottom_at": "zone-boundary point k = (0, 0, 1)", "least_direct_gap_eV": 5.86, "least_direct_gap_at": "zone-boundary point k = (0, 0, 1)", "band_gap_with_spin_orbit_eV": 5.75, "least_direct_gap_with_spin_orbit_eV": 5.84}, "structure": {"cell": {"a": 5.464, "c": 11.836}, "sites": [["La", "2a", 0, 0, 0], ["Ac", "2c", 0, 0.5, 0.25], ["Nb", "2b", 0, 0, 0.5], ["Nb", "2d", 0, 0.5, 0.75], ["O", "8g", 0.1502, 0.2563, 0.836], ["O", "8g", 0.1605, 0.7587, 0.4168]], "relaxed_in": "r²SCAN", "starting_structure": "a calculated one from the Alexandria database"}, "ground_state": {"method": "r²SCAN", "program": "dft", "energy_above_hull_meV_per_atom": 5, "band_gap_eV": 4.75, "band_gap_with_spin_orbit_eV": 4.68, "magnetic_order": "none"}, "notes_on_the_results": {"on_the_method": {"known_error": "In our tests on 35 oxides of early transition metals to which it gave over 4 eV, HSE06's gap was always wider than the measured one, mostly an edge of absorption, by 1.0 eV on average."}}, "run_times": {"this_property": ["HSE06 single point with band energies, 2 runs (12 atoms): 26 s (32 k-points, bands at 5 k-points) and 29 s (3×3×3 k-mesh, bands at 2 k-points) on 16 vCPUs (Intel Xeon).", "HSE06+SOC single point with band energies (12 atoms, 3×3×3 k-mesh, bands at 2 k-points): 3.2 min on 32 vCPUs (AMD EPYC).", "Together these used 1.9 vCPU-hours."]}}